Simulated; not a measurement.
{"formula": "VNi3Ga2", "space_group": "P4/mmm", "property": "Bader charges", "method": {"name": "r²SCAN, with Bader's analysis of the density", "program": "our DFT code", "known_error": "In our tests on over 100 crystals, our DFT code's and VASP's mean charges of an element differed by 0.01 e in the median, and by about 0.3 e at most, in perchlorates, where our DFT code's match a calculation with all the electrons."}, "notes": ["Sites are numbered by element in the order of the structure's list, and are given only where an element's atoms differ by 0.05 e or more.", "A Bader charge is not an oxidation state: in a salt it's usually smaller, and in an alloy it also counts how the atoms share the space.", "Our own script averages the atoms' charges, and gives any maximum of the density on a bond between two like atoms of a non-metal or metalloid to those atoms.", "Electrons between the atoms, as in an electride, count as an atom's unless the density has a maximum there.", "The remaining notes are on the crystal's structure and ground state.", "r²SCAN can give a metal moments that are too large, or that the real one lacks, and can choose the wrong order."], "structure": {"cell": {"a": 2.786, "c": 9.275}, "sites": [["V", "1a", 0, 0, 0], ["Ni", "1d", 0.5, 0.5, 0.5], ["Ni", "2h", 0.5, 0.5, 0.1748], ["Ga", "2g", 0, 0, 0.335]], "relaxed_in": "r²SCAN", "starting_structure": "a calculated one from the Alexandria database"}, "values": {"mean_charges_e": {"V": 0.99, "Ni": -0.54, "Ga": 0.31}, "charges_of_unlike_sites_e": {"Ni1": -0.34, "Ni2": -0.64}, "mean_basin_volumes_Å3": {"V": 10.4, "Ni": 12.7, "Ga": 11.8}}, "ground_state": {"method": "r²SCAN", "program": "our DFT code", "energy_above_hull_meV_per_atom": 56, "magnetic_order": "antiferromagnetic"}, "run_times": {"this_property": ["Our DFT code, r²SCAN single point with Bader charges (12 atoms, 648 k-points, spin-polarised): 36 s on 16 vCPUs (AMD EPYC)."]}}